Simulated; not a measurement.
{"formula": "Rb4OBr2", "space_group": "I4/mmm", "property": "electric field gradients and quadrupole couplings", "method": {"name": "r²SCAN+rVV10", "program": "dft", "known_error": "In our tests on 74 crystals, 83 quadrupole couplings of various elements lay typically 10% from the measured ones, and within 25% four times in five, though small ones can be far off."}, "notes": ["The gradients are for atoms at rest. Vzz is the tensor's principal value of largest size. A coupling is the size of eQVzz/h, for the isotope's tabulated quadrupole moment Q (Stone, IAEA, INDC(NDS)-0833, 2021). A site's number counts its element's sites in the structure's order."], "caution": "The crystal's structure or ground state is in some doubt; see the notes after the results.", "values": {"sites": {"Rb1": {"Vzz_1e21_V_per_m2": -19.8, "asymmetry": 0.12, "isotope": "87Rb", "quadrupole_coupling_size_MHz": 63.9, "highest_NQR_line_MHz": 32.0}, "Rb2": {"Vzz_1e21_V_per_m2": -11.0, "asymmetry": 0.0, "isotope": "87Rb", "quadrupole_coupling_size_MHz": 35.4, "highest_NQR_line_MHz": 17.7}, "O": {"Vzz_1e21_V_per_m2": 1.28, "asymmetry": 0.0, "isotope": "17O", "quadrupole_coupling_size_MHz": 0.793, "highest_NQR_line_MHz": 0.238}, "Br": {"Vzz_1e21_V_per_m2": -2.49, "asymmetry": 0.0, "Vzz_axis": "along c (towards a neighbouring Rb)", "isotope": "79Br", "quadrupole_coupling_size_MHz": 18.6, "highest_NQR_line_MHz": 9.3}}}, "structure": {"cell": {"a": 5.376, "c": 17.127}, "sites": [["Rb", "4c", 0, 0.5, 0], ["Rb", "4e", 0, 0, 0.1555], ["O", "2a", 0, 0, 0], ["Br", "4e", 0, 0, 0.3584]], "relaxed_in": "r²SCAN+rVV10", "starting_structure": "a measured one from the Crystallography Open Database"}, "ground_state": {"method": "r²SCAN+rVV10", "program": "dft", "energy_above_hull_meV_per_atom": 17, "magnetic_order": "none"}, "notes_on_the_results": {"notes": ["By Löwdin's projections, Br's p orbital along the axis of Vzz holds 1.93 electrons, and the two across it 1.92 each on average. These counts move charge from anions to cations, so they compare only between sites with like neighbours, and to about 0.03 electron. In our tests an imbalance of under 0.2 electron followed the gradient poorly.", "The remaining notes are on the crystal's structure and ground state.", "At its size, the gap in r²SCAN+rVV10 is typically 20 to 40% too narrow, by our tests, and can be under half the real one."]}, "run_times": {"this_property": ["r²SCAN+rVV10 single point with electric field gradients (7 atoms, 147 k-points): 10 s on 4 vCPUs (AMD EPYC).", "r²SCAN+rVV10 single point (7 atoms, 147 k-points): 13 s on 4 vCPUs (AMD EPYC).", "Together these used 92 vCPU-seconds."]}}